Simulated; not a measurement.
{"formula": "Pd5Cu3", "space_group": "Fmmm", "property": "orbital make-up of the electronic states", "method": {"name": "r²SCAN, with Löwdin's projections of the states", "program": "our DFT code", "known_error": "In our tests on 61 crystals, our DFT code and VASP agreed within 0.05 eV on a centre and 1 point on a share nine times in ten, but another choice of orbitals often changes a share by 10 to 60% of itself, and typically moves a centre by 0.1 eV, or by 0.3 for an early metal's d and 0.7 for a metal's p."}, "notes": ["Our DFT code projects the states on free atoms' orbitals, made orthogonal by Löwdin's method, and our own script averages over energy, so counts and shares are approximate.", "A shell's centre is the mean energy of the middle 80% of its filled states, over all its element's atoms, and its marks are the means around their 10% and 90% points. Its count includes its share of the bonds, so a formally empty shell has one too.", "Energies are from the Fermi level, and states are counted down to −12 eV. A shell may have gaps between its marks, so its centre is a mean and needn't be a level. Weight in a distant band can pull a mark far out, and the centre too.", "Densities of states are of both spins, and are converged to about 5%, except beside narrow peaks and in dips. Those at the Fermi level are averaged over about 0.1 eV, so beside a steep edge they take in its tail.", "The rest of the states lies in shells that aren't named, such as most elements' outer s, or in no orbital, as between the atoms. Most metals' empty p shells aren't projected on, so their neighbours' counts and shares take in part of that weight."], "structure": {"cell": {"a": 5.414, "b": 7.502, "c": 10.831}, "sites": [["Pd", "4a", 0, 0, 0], ["Pd", "16j", 0.25, 0.25, 0.1272], ["Cu", "4b", 0, 0, 0.5], ["Cu", "8i", 0, 0, 0.2517]], "relaxed_in": "r²SCAN", "starting_structure": "a calculated one from the Alexandria database"}, "values": {"filled_shells": {"Pd 4d": {"electrons_per_atom": 9.4, "centre_eV": -2.62, "lower_mark_eV": -4.7, "upper_mark_eV": -0.6}, "Cu 3d": {"electrons_per_atom": 9.8, "centre_eV": -2.1, "lower_mark_eV": -3.7, "upper_mark_eV": -0.8}}, "states_at_the_fermi_level_per_eV_per_atom": 0.71, "mean_states_per_eV_per_atom_in_ranges_from_the_fermi_level": {"−1.5 to 0 eV": 1.9, "−0.3 to 0 eV": 1.14, "0 to 0.3 eV": 0.53, "0 to 1.5 eV": 0.33}, "shares_at_the_fermi_level_percent": {"Pd 4d": 77, "Cu 3d": 10, "the rest": 12}, "states_at_the_fermi_level_per_eV_per_atom_of_its_element": {"Pd 4d": 0.88, "Cu 3d": 0.19}}, "ground_state": {"method": "r²SCAN", "program": "our DFT code", "energy_above_hull_meV_per_atom": 18, "magnetic_order": "none"}, "notes_on_the_results": {"notes": ["Within 1.5 eV of the Fermi level the density of states, per eV and atom and averaged over about 0.1 eV, is highest (2.33) at −0.70 eV. Within 1.5 eV of the Fermi level it is lowest (0.23) at the upper end of that range."]}, "run_times": {"this_property": ["Our DFT code, r²SCAN single point with density of states (8 atoms, 9×9×9 k-mesh, 16×16×16 k-mesh for the density of states): 35 s on 16 vCPUs (AMD EPYC)."]}}